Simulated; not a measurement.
{"formula": "LaGa3", "space_group": "P6_3/mmc", "property": "orbital make-up of the electronic states", "method": {"name": "r²SCAN, with Löwdin's projections of the states", "program": "our DFT code", "known_error": "In our tests on 61 crystals, our DFT code and VASP agreed within 0.05 eV on a centre and 1 point on a share nine times in ten, but another choice of orbitals often changes a share by 10 to 60% of itself, and typically moves a centre by 0.1 eV, or by 0.3 for an early metal's d and 0.7 for a metal's p."}, "notes": ["Our DFT code projects the states on free atoms' orbitals, made orthogonal by Löwdin's method, and our own script averages over energy, so counts and shares are approximate.", "A shell's centre is the mean energy of the middle 80% of its filled states, over all its element's atoms, and its marks are the means around their 10% and 90% points. Its count includes its share of the bonds, so a formally empty shell has one too.", "Energies are from the Fermi level, and states are counted down to −12 eV, or −17 for La 5d, Ga 4s and Ga 4p. A shell may have gaps between its marks, so its centre is a mean and needn't be a level. Weight in a distant band can pull a mark far out, and the centre too.", "Densities of states are of both spins, and are converged to about 5%, except beside narrow peaks and in dips. Those at the Fermi level are averaged over about 0.1 eV, so beside a steep edge they take in its tail.", "The rest of the states lies in shells that aren't named, such as most elements' outer s, or in no orbital, as between the atoms. Most metals' empty p shells aren't projected on, so their neighbours' counts and shares take in part of that weight.", "The d shell of La is wide enough to take in part of the neighbours' states, so its weight in the filled states and at the Fermi level can be too high.", "The f shell of La is empty in the free atom, so its count is mixed in from other states, and its weight in the filled states and at the Fermi level depends much on the projection."], "values": {"filled_shells": {"La 5d": {"electrons_per_atom": 2.3, "centre_eV": -2.16, "lower_mark_eV": -6.0, "upper_mark_eV": -0.5}, "La 4f": {"electrons_per_atom": 0.1, "centre_eV": -1.44, "lower_mark_eV": -4.5, "upper_mark_eV": -0.2}, "Ga 4s": {"electrons_per_atom": 1.1, "centre_eV": -5.82, "lower_mark_eV": -9.8, "upper_mark_eV": -2.3}, "Ga 4p": {"electrons_per_atom": 1.9, "centre_eV": -3.04, "lower_mark_eV": -8.2, "upper_mark_eV": -0.7}}, "states_at_the_fermi_level_per_eV_per_atom": 0.3, "mean_states_per_eV_per_atom_in_ranges_from_the_fermi_level": {"−1.5 to 0 eV": 0.55, "−0.3 to 0 eV": 0.29, "0 to 0.3 eV": 0.3, "0 to 1.5 eV": 0.41}, "shares_at_the_fermi_level_percent": {"Ga 4p": 51, "La 5d": 35, "La 4f": 6, "Ga 4s": 6, "the rest": 2}, "states_at_the_fermi_level_per_eV_per_atom_of_its_element": {"La 5d": 0.42, "La 4f": 0.077, "Ga 4s": 0.025, "Ga 4p": 0.2}}, "structure": {"cell": {"a": 6.652, "c": 4.515}, "sites": [["La", "2c", "1/3", "2/3", 0.25], ["Ga", "6h", 0.8629, 0.7258, 0.25]], "relaxed_in": "r²SCAN", "starting_structure": "a calculated one from the Open Quantum Materials Database"}, "ground_state": {"method": "r²SCAN", "program": "our DFT code", "energy_above_hull_meV_per_atom": 27, "magnetic_order": "none"}, "notes_on_the_results": {"notes": ["Within 1.5 eV of the Fermi level the density of states, per eV and atom and averaged over about 0.1 eV, is highest (0.81) at −0.90 eV. It stays above half of that from −2.28 to −0.48 eV, which reaches beyond those 1.5 eV. Within 1.5 eV of the Fermi level it is lowest (0.24) at +0.40 eV.", "The remaining notes are on the crystal's structure and ground state.", "The crystal lies 27 meV per atom above another structure of this formula, one built by analogy with a form of PrZn₃, in space group C2/m."]}, "run_times": {"this_property": ["Our DFT code, r²SCAN single point with density of states (8 atoms, 288 k-points, 2,160-point k-mesh for the density of states): 36 s on 4 vCPUs (AMD EPYC)."]}}